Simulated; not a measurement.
{"formula": "Sr3Au3Si", "space_group": "C2/m", "property": "Bader charges", "method": {"name": "r²SCAN, with Bader's analysis of the density", "program": "our DFT code", "known_error": "In our tests on over 100 crystals, our DFT code's and VASP's mean charges of an element differed by 0.01 e in the median, and by about 0.3 e at most, in perchlorates, where our DFT code's match a calculation with all the electrons."}, "notes": ["Sites are numbered by element in the order of the structure's list, and are given only where an element's atoms differ by 0.05 e or more.", "A Bader charge is not an oxidation state: in a salt it's usually smaller, and in an alloy it also counts how the atoms share the space.", "Our own script averages the atoms' charges, and gives any maximum of the density on a bond between two like atoms of a non-metal or metalloid to those atoms.", "Electrons between the atoms, as in an electride, count as an atom's unless the density has a maximum there.", "The values leave out spin–orbit coupling."], "caution": "The crystal's structure or ground state is in some doubt; see the notes after the results.", "values": {"mean_charges_e": {"Sr": 1.39, "Au": -1.3, "Si": -0.29}, "charges_of_unlike_sites_e": {"Sr1": 1.44, "Sr2": 1.36, "Sr3": 1.38, "Au1": -1.21, "Au2": -1.31, "Au3": -1.38}, "mean_basin_volumes_Å3": {"Sr": 20.6, "Au": 35.6, "Si": 24.7}}, "structure": {"cell": {"a": 11.565, "b": 4.376, "c": 16.765, "beta": 114.21}, "sites": [["Sr", "4i", 0.0844, 0, 0.408], ["Sr", "4i", 0.0924, 0, 0.9209], ["Sr", "4i", 0.2742, 0, 0.2252], ["Au", "4i", 0.3784, 0, 0.4314], ["Au", "4i", 0.3795, 0, 0.9247], ["Au", "4i", 0.4304, 0, 0.7621], ["Si", "4i", 0.2198, 0, 0.627]], "relaxed_in": "r²SCAN", "starting_structure": "a calculated one from the Alexandria database"}, "ground_state": {"method": "r²SCAN", "program": "our DFT code", "energy_above_hull_meV_per_atom": 37, "magnetic_order": "none"}, "notes_on_the_results": {"notes": ["The remaining notes are on the crystal's structure and ground state.", "The crystal's relaxation moved far from the starting structure."]}, "run_times": {"this_property": ["Our DFT code, r²SCAN single point with Bader charges (14 atoms, 288 k-points): 38 s on 16 vCPUs (Intel Xeon)."]}}